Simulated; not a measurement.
{"film": "amorphous Ga–Zn oxide (Ga:Zn = 2:1)", "defect": "one H in an oxygen vacancy", "series": "Single H atoms in oxygen vacancies in amorphous Ga–Zn oxide (Ga:Zn = 2:1), from site to site", "method": "Plane-wave PAW DFT in our DFT code, at the one k-point (¼, ¼, ¼) and at the film's own fixed lattice. r²SCAN found the structures, with the middle of a smooth cutoff at 330 eV in the searches and then at 540 eV. HSE06, DD-PBE0 and HISS are single points at those structures, at 510 eV. DD-PBE0 has 1/ε∞ = 0.313 of exact exchange, by the film's calculated ε∞, and HISS is a double range-separated hybrid. An even number of electrons was relaxed without spin, and then tested for a lower magnetic state in r²SCAN, but in the hybrids only at saddles with a narrow gap. \"HSE06, relaxed\" is no single point, but has each structure converged again in HSE06. At each charge DFT relaxed starting structures about the site, and for a full shell that stayed there a learned potential proposed more. The lowest form at the site was taken, which needn't be the lowest in the cell. Where hops were searched, it then settled, step by step, into any lower minimum that it reaches with its electrons kept, either over less than 0.2 eV or, if that minimum is no hop away, by a way no higher than its lowest hop. Values are for the settled form unless they say otherwise. Only forms with the H on metal were searched, and a hydroxyl beside trapped electrons may lie lower. Further electrons count as the defect's if a metal within 4.2 Å of the H has a good share of them, so their trap may be a new bond beside it. Some starts at −1 moved metals or an O by 1 to 3 Å to make room for one, and how fast such a form arises is unknown. The learned potential followed up only the first round of those starts, and only where that gave a new or lower form. A formation energy has the Fermi level at the conduction edge, counts O from ½O₂ and H from ½H₂ at rest, and has Kumagai and Oba's correction for a charge's images. A level (q/q′) is the Fermi level at which those charges tie. Levels are counted from the same method's conduction edge in the perfect cell, with its atoms at rest, so a negative one is in the gap and a positive one in the band. That edge is at Γ, from a 2×2×2 mesh. Electrons that spread over more than a quarter of the atoms are the band's, and give no value. Atoms' shares and charges, lengths and harmonic wavenumbers are r²SCAN's. A free energy adds the ideal gas and three modes for each atom that comes or goes, and no other change in the film's vibrations or edges. To see whether the glass itself had relaxed, each full shell's form was undone, with any missing O put back in the best of up to 25 holes. A form one hop away wasn't, and may include such a gain. It's the end of one of the lowest few hops, and others may end lower. In, Ga and Zn count as bonded to O within 2.65, 2.35 and 2.5 Å, and to H within 2.45, 2.2 and 2.25. A bond to O is broken or made if it passes that by 0.15 Å on both sides. Coordinates are in Å from the O, the vacant site, the H or the middle of two H.", "film's_making": "The film is modelled by 8 cubic, periodic and stoichiometric cells of 168 atoms, with no surface and no hydrogen of their own. A learned potential cooled each from a melt, at 10 K/ps from 1,900 to 700 K, at no pressure. r²SCAN relaxed the cells to zero pressure, though a cube keeps a shear stress of about 1 GPa, and aged them: it put a vacancy (neutral, and +2) or a proton at each O, or a hydride beside each metal atom, relaxed, undid that and relaxed again, and kept any form that was over 0.04 eV lower with no O–O or metal–metal bond. A wider search can still find lower ones. A sputtered or ALD film isn't made so, and its structure may differ.", "known_errors": "At 34 sites r²SCAN's search was repeated with twice the effort and another seed. Of their 60 forms, 49 kept their energy within 0.05 eV. Seven came out lower, by up to 0.4 eV (about 30% of r²SCAN's gap), and four higher, by up to 0.75. Forms in five compositions were relaxed again in cells eight times as large, in r²SCAN at the lower cutoff and with no new search. Some bare vacancies then gave their electrons to the band, and fell by 0.4 to 1.5 eV (30% of r²SCAN's gap or more), so the small cell can hold forms that a film wouldn't. They were all three neutral ones whose filled level lay within 0.3 eV of the conduction edge, three of 13 from there to 0.7, and seven of nine at +1 within 0.6, but none of 13 deeper forms. With electrons kept at the defect, 39 levels moved by 0.05 eV (root mean square; 4% of that gap), and 81 formation energies by 0.06, but 20 others, in which more than five atoms move over 0.5 Å, by 0.18 (15%). At the same structures, 16 r²SCAN levels differed in VASP by 0.04 eV, and 40 formation energies by 0.07 (root mean squares; 3 and 5% of the gap). From each method's conduction edge, 29 levels lay on average 0.57 eV higher in r²SCAN than in the RPA with G₀W₀'s edge, and 0.40 higher in HSE06 (19 and 14% of G₀W₀'s gap). DD-PBE0's and HISS's differed from the RPA's by 2 and 5% of it (root mean squares), though their gaps are 17% wider. Those tests were made before starts that rearrange the film were added at −1. With about twice the starts, that form's energy then stayed within 0.05 eV at 11 of 16 sites, fell at two, by up to 0.7 eV (about half of r²SCAN's gap), and rose at three, by up to 0.5. In cells eight times as large, 20 forms with two electrons trapped beside one H were relaxed again too. Five of the nine whose filled level lay over r²SCAN's conduction edge or within 0.3 eV of it gave them to the band, but none of 11 deeper ones. With their electrons kept, their levels moved by 0.05 eV (root mean square; 3% of r²SCAN's gap). ", "lab_check": "We found no measured thermodynamic level or formation energy of this defect in an amorphous film, so those and their trends with composition are unchecked. In crystalline ZnO, r²SCAN makes H on an O site a shallow donor, as is observed. Five of hydrogen's harmonic wavenumbers in crystalline ZnO and In₂O₃ were 5.3% from measured ones in r²SCAN (root mean square, with the stretches' anharmonicity taken out), which just misses our bar of 5%. This defect's two were 8% low and 5% high. HSE06's gap of amorphous InGaZnO₄ is 21% under measured ones, and DD-PBE0's and HISS's are 8 to 9% over.", "cell": {"atoms": "Ga48 Zn24 O96", "side_Å": 12.9, "film's_density_g/cm³": 5.08}, "site": "cell 7, site 140 (Ga3), an O that was chosen at random, apart from its cell's others", "that_O_in_the_perfect_film": {"its_metals_(and_how_many_O_each_has)": "Ga at 1.86 Å (4 O), Ga at 1.88 Å (4 O), Ga at 1.89 Å (4 O)", "Bader_charge_e": -1.34, "electron's_potential_energy_over_the_mean_at_O_eV": -0.6, "atoms_within_3.5_Å_xyz": "O 0.00 0.00 0.00; Ga 1.11 0.95 -1.16; Ga -1.75 -0.68 -0.08; Ga 0.88 -0.30 1.65; O 2.75 0.57 -0.34; O -0.47 -0.95 2.71; O -1.60 -2.49 0.03; O -2.67 0.14 1.33; O 0.66 2.71 -1.08; O 1.21 0.02 -2.76; O 1.39 1.36 2.33; O 2.29 -1.45 1.48; O -2.52 -0.52 -1.82"}, "cell's_gap_eV": {"r²SCAN": 1.65, "HSE06": 2.89, "DD-PBE0": 4.23, "HISS": 3.79, "HSE06, relaxed": 2.83}, "calculated_static_permittivity_in_the_correction": 10.4, "charges": [{"charge": "+1", "starting_structures": "29", "hydrogen_is": "H on metal", "hydrogen": [{"nearest_O_Å": 2.742, "its_metals": "Ga at 1.69 Å (3 O), Ga at 1.81 Å (4 O)", "Bader_charge_e": -0.46}], "from_the_chosen_site_Å": 0.43, "film's_change": {"furthest_move": "Zn by 1.88 Å", "move_over_0.5_Å": "1 Zn, 1 Ga and 4 O", "bonds_broken": "1 Ga–O and 3 Zn–O", "bonds_made": "3 Ga–O and 3 Zn–O"}, "atoms_within_3.5_Å_xyz": "H 0.00 0.00 0.00; Ga 1.26 0.82 -0.76; Ga -1.52 -0.84 0.51; O -2.32 -0.63 -1.31; O -0.45 -1.00 2.54; O 0.91 2.59 -0.77; O 1.52 0.03 -2.43; O 2.84 0.41 0.14; O -1.40 -2.63 0.39; O -2.55 0.09 1.74; Ga 1.34 -0.72 2.80; Ga -2.12 0.87 -2.46; O -0.56 1.65 -2.98; O 1.67 1.11 2.85; O 2.35 -1.86 1.78", "H's_wavenumbers_cm⁻¹": [1594, 728, 632], "formation_energy_eV": {"r²SCAN": 4.11, "HSE06": 4.29, "DD-PBE0": 4.95, "HISS": 5.1, "HSE06, relaxed": 4.34}, "of_which_the_images'_correction_in_r²SCAN_eV": 0.11, "a_lower_form_one_hop_away": {"hop": "from H on metal to a hydroxyl", "barrier_in_r²SCAN_eV": 1.58, "formation_energy_eV": {"r²SCAN": 3.77, "HSE06": 3.82, "DD-PBE0": 4.49, "HISS": 4.66, "HSE06, relaxed": 3.87}}, "to_add_for_a_free_energy_eV": {"note": "Those two gases can't be in equilibrium together. In H₂, water sets a far lower potential for O, which wasn't calculated."}}, {"charge": "0", "starting_structures": "11, of which 4 gave electrons to the conduction band", "hydrogen_is": "H on metal", "hydrogen": [{"nearest_O_Å": 2.648, "its_metals": "Ga at 1.63 Å (3 O), Ga at 1.84 Å (3 O)", "Bader_charge_e": -0.44}], "trapped_electrons": {"of_the_highest_filled_level": "Ga with 3 O has 20% (and gains 0.38 e), Ga with 3 O has 15% (and gains 0.40 e)", "closest_of_those_metals": "Ga–Ga at 2.75 Å, against 3.09 in the perfect film"}, "from_the_chosen_site_Å": 0.85, "film's_change": {"furthest_move": "Zn by 0.58 Å", "move_over_0.5_Å": "1 Zn", "bonds_broken": "1 Zn–O", "bonds_made": "1 Zn–O"}, "trapped_electrons'_Kohn–Sham_level_eV": {"r²SCAN": -0.74, "HSE06": -1.43, "DD-PBE0": -2.61, "HISS": -2.08, "HSE06, relaxed": -1.4}, "formation_energy_eV": {"r²SCAN": 5.51, "HSE06": 5.45, "DD-PBE0": 5.54, "HISS": 5.76, "HSE06, relaxed": 5.48}}, {"charge": "−1", "starting_structures": "51, of which 10 gave electrons to the conduction band, 4 trapped their charge elsewhere in the film and 4 went to another place or bonding", "hydrogen_is": "H on metal", "hydrogen": [{"nearest_O_Å": 2.448, "its_metals": "Ga at 1.56 Å (3 O), Ga at 2.05 Å (3 O)", "Bader_charge_e": -0.44}], "trapped_electrons": {"of_the_highest_filled_level": "Ga with 3 O has 20% (and gains 0.62 e), Ga with 3 O has 18% (and gains 0.64 e)", "closest_of_those_metals": "Ga–Ga at 2.42 Å, against 3.09 in the perfect film"}, "from_the_chosen_site_Å": 1.46, "film's_change": {"furthest_move": "Zn by 0.66 Å", "move_over_0.5_Å": "1 Zn", "bonds_broken": "1 Zn–O", "bonds_made": "1 Zn–O"}, "atoms_within_3.5_Å_xyz": "H 0.00 0.00 0.00; Ga -0.96 -1.10 0.54; Ga 2.04 0.17 0.04; O -1.70 -1.25 -1.24; Ga -1.37 0.38 -2.18; O 1.69 2.00 -0.24; O -1.62 1.84 -1.02; O -1.69 -0.44 2.14; O 2.16 -0.60 -1.73; O 0.22 1.12 -2.68; Zn 0.15 2.69 -1.35; O -0.60 -2.89 0.90; Ga 1.98 -0.74 2.28", "H's_wavenumbers_cm⁻¹": [1916, 857, 602], "trapped_electrons'_Kohn–Sham_level_eV": {"r²SCAN": -0.85, "HSE06": -1.6, "DD-PBE0": -2.78, "HISS": -2.24, "HSE06, relaxed": -1.63}, "formation_energy_eV": {"r²SCAN": 5.11, "HSE06": 4.69, "DD-PBE0": 4.21, "HISS": 4.6, "HSE06, relaxed": 4.7}, "of_which_the_images'_correction_in_r²SCAN_eV": 0.13, "to_add_for_a_free_energy_eV": {"for its H, against 0.05 bar of H₂": {"100 °C": 0.32}, "note": "Those two gases can't be in equilibrium together. In H₂, water sets a far lower potential for O, which wasn't calculated."}}], "level_(+1/−1)_from_the_conduction_edge_eV": {"r²SCAN": 0.5, "HSE06": 0.2, "DD-PBE0": -0.37, "HISS": -0.25, "HSE06, relaxed": 0.18}, "that_level_with_the_lower_forms_one_hop_away_eV": {"r²SCAN": 0.67, "HSE06": 0.43, "DD-PBE0": -0.14, "HISS": -0.03, "HSE06, relaxed": 0.41}, "stable_charge_at_the_conduction_edge,_before_any_hop": {"r²SCAN": "+1", "HSE06": "+1", "DD-PBE0": "−1", "HISS": "−1", "HSE06, relaxed": "+1"}, "those_methods_agree_on_it": false, "formation_energy_of_this_site's_vacancy_with_no_H,_before_any_settling_elsewhere,_by_charge_eV": {"+2": {"r²SCAN": 4.87, "HSE06": 5.23, "DD-PBE0": 6.43, "HISS": 6.37, "HSE06, relaxed": 5.3}, "0": {"r²SCAN": 4.06, "HSE06": 3.91, "DD-PBE0": 4.06, "HISS": 4.47, "HSE06, relaxed": 3.94}}, "energy_of_filling_it_from_H₂,_for_each_H,_with_electrons_at_the_conduction_edge_eV": {"from charge 0 to +1": {"r²SCAN": 0.05, "HSE06": 0.39, "DD-PBE0": 0.89, "HISS": 0.64, "HSE06, relaxed": 0.4}, "from charge +2 to +1": {"r²SCAN": -0.76, "HSE06": -0.94, "DD-PBE0": -1.49, "HISS": -1.26, "HSE06, relaxed": -0.96}}, "notes": ["At charge +1, the film doesn't go back once the defect is undone, but in r²SCAN stays 0.38 eV over where it began.", "At charge −1, a start in which the vacancy or its H went to another place or bonding lay 0.3 eV lower in the search."], "note_on_the_runs": "A run of rough relaxations has up to four, with the time of all and the steps of the longest.", "run_times": ["rough r²SCAN relaxations of a search, in our DFT code, 41 runs (168 atoms): 138 to 1,358 s each on 4 vCPUs (AMD EPYC, Intel Xeon).", "relaxations with a learned potential, and not DFT, 2 runs (168 atoms): 6 to 8 s each on one shared H100.", "r²SCAN relaxation and single point, in our DFT code, 4 runs (168 atoms): 138 to 1,204 s each on 8 vCPUs (AMD EPYC, Intel Xeon).", "single points in HSE06, DD-PBE0, HISS, with the search for lower states, in our DFT code, 3 runs (168 atoms): 38 to 145 s each on one H100.", "HSE06 relaxation and single point, in our DFT code, 3 runs (168 atoms): 22 to 61 s each on one H100.", "r²SCAN force constants by finite differences, in our DFT code, 3 runs (168 atoms): 208 to 584 s each on 8 vCPUs (AMD EPYC, Intel Xeon).", "the molecule O₂ in each method, in our DFT code (2 atoms): 43 s on one H200.", "the molecule H₂ in each method, in our DFT code (2 atoms): 56 s on one H200.", "rough r²SCAN relaxations of a search, in our DFT code (168 atoms): 8 s on one H200.", "r²SCAN relaxation and single point, in our DFT code (168 atoms): 11 s on one H200.", "single points in HSE06, DD-PBE0, HISS, with the search for lower states, in our DFT code (168 atoms): 35 s on one H200.", "HSE06 relaxation and single point, in our DFT code (168 atoms): 19 s on one H200.", "single points in r²SCAN, HSE06, DD-PBE0, HISS, with the search for lower states, in our DFT code (168 atoms): 110 s on one H200.", "single points in HSE06, with the search for lower states, in our DFT code (168 atoms): 32 s on one H200."]}